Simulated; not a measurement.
{"series": "a molecule that takes the H off one passivated site (at H126, a dangling bond on Si, backed by three Si) in a stack of HfSiO₄ on Si(001), by the molecule", "what_changes": "the molecule", "about": "These values are gathered from the members' own records, and the series may have further members that aren't given here. A pair of members is compared in the methods that have both. The methods disagree on it if two put it in opposite orders, each by more than any stated margin, and it's otherwise too close to tell if one is within that margin. Signs are counted likewise. A percentage is null where the mean size is within the margin. Agreement between methods doesn't show that they're right.", "quantities": [{"quantity": "the barrier from the start, in eV", "methods_and_checks": [{"for": ["HF"], "about": "Plane-wave PAW DFT, with waves that fade out about a cutoff of 510 eV and end at 561, the one k-point (¼, ¼, ¼) and 0.01 eV of Gaussian smearing. A learned potential proposed each route, and r²SCAN and HSE06 each relaxed its ends and its elastic band, unless a member's note says otherwise. The other hybrids are single points on HSE06's path, and the other functionals on r²SCAN's. Each member has its own lowest route, so the partner atoms can differ, as well as what the series changes. A route has a start and an end. Each is this route's own local minimum, with the reactants or the products side by side, and their lowest form can lie well under it. A site alone was relaxed once from the clean stack's structure, with no search for lower forms. Against 10 measured activation energies of H₂'s reaction with dangling bonds and of the H's loss, with zero-point terms, HSE06 was 0.35 eV off on average (16% of their size). That missed our marks, but beat predicting no change between like cases. The others' mean misses were: HISS 0.36 eV (17%), r²SCAN 0.39 eV (18%). At the Si and Ge of a channel, its barriers counted from H₂ in the gas were on average 0.33 eV too low (21%), and its energies to free an H atom 0.48 eV too high (18%). Some of the measured barriers count from H₂ dissolved in the oxide, which could move that first error by 0.1 eV (6%) either way. Those are all in Si, SiGe, SiC or SiO₂, and no other material's, passivant's or step's energy was checked."}, {"for": ["H₂", "H₂O"], "about": "Plane-wave PAW DFT, with waves that fade out about a cutoff of 510 eV and end at 561, the one k-point (¼, ¼, ¼) and 0.01 eV of Gaussian smearing. A learned potential proposed each route, and r²SCAN and HSE06 each relaxed its ends and its elastic band, unless a member's note says otherwise. The other hybrids are single points on HSE06's path, and the other functionals on r²SCAN's. Each member has its own lowest route, so the partner atoms can differ, as well as what the series changes. A route has a start and an end. Each is this route's own local minimum, with the reactants or the products side by side, and their lowest form can lie well under it. Against 10 measured activation energies of H₂'s reaction with dangling bonds and of the H's loss, with zero-point terms, HSE06 was 0.35 eV off on average (16% of their size). That missed our marks, but beat predicting no change between like cases. The others' mean misses were: HISS 0.36 eV (17%), r²SCAN 0.39 eV (18%). At the Si and Ge of a channel, its barriers counted from H₂ in the gas were on average 0.33 eV too low (21%), and its energies to free an H atom 0.48 eV too high (18%). Some of the measured barriers count from H₂ dissolved in the oxide, which could move that first error by 0.1 eV (6%) either way. Those are all in Si, SiGe, SiC or SiO₂, and no other material's, passivant's or step's energy was checked."}], "members": [{"member": "HF", "HSE06": 1.52, "HISS": 1.64, "r²SCAN": 1.43, "r²SCAN+rVV10": 1.44, "RPBE": 1.29}, {"member": "H₂", "HSE06": 2.45, "HISS": 2.64, "r²SCAN": 2.44, "r²SCAN+rVV10": 2.44, "RPBE": 2.28}, {"member": "H₂O", "note": "In HSE06 the program warned that an end may lie above its minimum, which would make the barrier from it too low.", "HSE06": 1.29, "HISS": 1.44, "r²SCAN": 1.29, "r²SCAN+rVV10": 1.31, "RPBE": 1.16}], "agreement": {"margin": 0.05, "all methods": {"on_each_member's_sign": {"agree": 3, "disagree": 0}, "on_each_pair's_order": {"agree": 3, "disagree": 0}}, "HISS against HSE06": {"on_each_member's_sign": {"agree": 3, "disagree": 0}, "on_each_pair's_order": {"agree": 3, "disagree": 0}, "mean_difference": 0.153, "mean_absolute_difference_as_percent_of_the_mean_size": 8.7, "mean_absolute_difference_in_changes_between_members_as_percent_of_their_mean_size": 6.0}, "r²SCAN against HSE06": {"on_each_member's_sign": {"agree": 3, "disagree": 0}, "on_each_pair's_order": {"agree": 3, "disagree": 0}, "mean_difference": -0.0333, "mean_absolute_difference_as_percent_of_the_mean_size": 1.9, "mean_absolute_difference_in_changes_between_members_as_percent_of_their_mean_size": 7.8}, "r²SCAN+rVV10 against HSE06": {"on_each_member's_sign": {"agree": 3, "disagree": 0}, "on_each_pair's_order": {"agree": 3, "disagree": 0}, "mean_difference": -0.0233, "mean_absolute_difference_as_percent_of_the_mean_size": 2.1, "mean_absolute_difference_in_changes_between_members_as_percent_of_their_mean_size": 8.6}, "RPBE against HSE06": {"on_each_member's_sign": {"agree": 3, "disagree": 0}, "on_each_pair's_order": {"agree": 3, "disagree": 0}, "mean_difference": -0.177, "mean_absolute_difference_as_percent_of_the_mean_size": 10.1, "mean_absolute_difference_in_changes_between_members_as_percent_of_their_mean_size": 8.6}}}, {"quantity": "the reverse barrier, in eV", "methods_and_checks": [{"for": ["HF"], "about": "Plane-wave PAW DFT, with waves that fade out about a cutoff of 510 eV and end at 561, the one k-point (¼, ¼, ¼) and 0.01 eV of Gaussian smearing. A learned potential proposed each route, and r²SCAN and HSE06 each relaxed its ends and its elastic band, unless a member's note says otherwise. The other hybrids are single points on HSE06's path, and the other functionals on r²SCAN's. Each member has its own lowest route, so the partner atoms can differ, as well as what the series changes. A route has a start and an end. Each is this route's own local minimum, with the reactants or the products side by side, and their lowest form can lie well under it. A site alone was relaxed once from the clean stack's structure, with no search for lower forms. Against 10 measured activation energies of H₂'s reaction with dangling bonds and of the H's loss, with zero-point terms, HSE06 was 0.35 eV off on average (16% of their size). That missed our marks, but beat predicting no change between like cases. The others' mean misses were: HISS 0.36 eV (17%), r²SCAN 0.39 eV (18%). At the Si and Ge of a channel, its barriers counted from H₂ in the gas were on average 0.33 eV too low (21%), and its energies to free an H atom 0.48 eV too high (18%). Some of the measured barriers count from H₂ dissolved in the oxide, which could move that first error by 0.1 eV (6%) either way. Those are all in Si, SiGe, SiC or SiO₂, and no other material's, passivant's or step's energy was checked."}, {"for": ["H₂", "H₂O"], "about": "Plane-wave PAW DFT, with waves that fade out about a cutoff of 510 eV and end at 561, the one k-point (¼, ¼, ¼) and 0.01 eV of Gaussian smearing. A learned potential proposed each route, and r²SCAN and HSE06 each relaxed its ends and its elastic band, unless a member's note says otherwise. The other hybrids are single points on HSE06's path, and the other functionals on r²SCAN's. Each member has its own lowest route, so the partner atoms can differ, as well as what the series changes. A route has a start and an end. Each is this route's own local minimum, with the reactants or the products side by side, and their lowest form can lie well under it. Against 10 measured activation energies of H₂'s reaction with dangling bonds and of the H's loss, with zero-point terms, HSE06 was 0.35 eV off on average (16% of their size). That missed our marks, but beat predicting no change between like cases. The others' mean misses were: HISS 0.36 eV (17%), r²SCAN 0.39 eV (18%). At the Si and Ge of a channel, its barriers counted from H₂ in the gas were on average 0.33 eV too low (21%), and its energies to free an H atom 0.48 eV too high (18%). Some of the measured barriers count from H₂ dissolved in the oxide, which could move that first error by 0.1 eV (6%) either way. Those are all in Si, SiGe, SiC or SiO₂, and no other material's, passivant's or step's energy was checked."}], "members": [{"member": "HF", "HSE06": 1.93, "HISS": 2.09, "r²SCAN": 1.94, "r²SCAN+rVV10": 1.94, "RPBE": 1.75}, {"member": "H₂", "HSE06": 2.48, "HISS": 2.67, "r²SCAN": 2.45, "r²SCAN+rVV10": 2.45, "RPBE": 2.34}, {"member": "H₂O", "note": "In HSE06 the program warned that an end may lie above its minimum, which would make the barrier from it too low.", "HSE06": 1.7, "HISS": 1.86, "r²SCAN": 1.74, "r²SCAN+rVV10": 1.72, "RPBE": 1.68}], "agreement": {"margin": 0.05, "all methods": {"on_each_member's_sign": {"agree": 3, "disagree": 0}, "on_each_pair's_order": {"agree": 3, "disagree": 0}}, "HISS against HSE06": {"on_each_member's_sign": {"agree": 3, "disagree": 0}, "on_each_pair's_order": {"agree": 3, "disagree": 0}, "mean_difference": 0.17, "mean_absolute_difference_as_percent_of_the_mean_size": 8.3, "mean_absolute_difference_in_changes_between_members_as_percent_of_their_mean_size": 3.8}, "r²SCAN against HSE06": {"on_each_member's_sign": {"agree": 3, "disagree": 0}, "on_each_pair's_order": {"agree": 3, "disagree": 0}, "mean_difference": 0.00667, "mean_absolute_difference_as_percent_of_the_mean_size": 1.3, "mean_absolute_difference_in_changes_between_members_as_percent_of_their_mean_size": 9.0}, "r²SCAN+rVV10 against HSE06": {"on_each_member's_sign": {"agree": 3, "disagree": 0}, "on_each_pair's_order": {"agree": 3, "disagree": 0}, "mean_difference": 0.0, "mean_absolute_difference_as_percent_of_the_mean_size": 1.0, "mean_absolute_difference_in_changes_between_members_as_percent_of_their_mean_size": 6.4}, "RPBE against HSE06": {"on_each_member's_sign": {"agree": 3, "disagree": 0}, "on_each_pair's_order": {"agree": 3, "disagree": 0}, "mean_difference": -0.113, "mean_absolute_difference_as_percent_of_the_mean_size": 5.6, "mean_absolute_difference_in_changes_between_members_as_percent_of_their_mean_size": 20.5}}}, {"quantity": "the reaction energy, in eV", "methods_and_checks": [{"for": ["HF"], "about": "Plane-wave PAW DFT, with waves that fade out about a cutoff of 510 eV and end at 561, the one k-point (¼, ¼, ¼) and 0.01 eV of Gaussian smearing. A learned potential proposed each route, and r²SCAN and HSE06 each relaxed its ends and its elastic band, unless a member's note says otherwise. The other hybrids are single points on HSE06's path, and the other functionals on r²SCAN's. Each member has its own lowest route, so the partner atoms can differ, as well as what the series changes. A route has a start and an end. Each is this route's own local minimum, with the reactants or the products side by side, and their lowest form can lie well under it. A site alone was relaxed once from the clean stack's structure, with no search for lower forms. Against 10 measured activation energies of H₂'s reaction with dangling bonds and of the H's loss, with zero-point terms, HSE06 was 0.35 eV off on average (16% of their size). That missed our marks, but beat predicting no change between like cases. The others' mean misses were: HISS 0.36 eV (17%), r²SCAN 0.39 eV (18%). At the Si and Ge of a channel, its barriers counted from H₂ in the gas were on average 0.33 eV too low (21%), and its energies to free an H atom 0.48 eV too high (18%). Some of the measured barriers count from H₂ dissolved in the oxide, which could move that first error by 0.1 eV (6%) either way. Those are all in Si, SiGe, SiC or SiO₂, and no other material's, passivant's or step's energy was checked."}, {"for": ["H₂", "H₂O"], "about": "Plane-wave PAW DFT, with waves that fade out about a cutoff of 510 eV and end at 561, the one k-point (¼, ¼, ¼) and 0.01 eV of Gaussian smearing. A learned potential proposed each route, and r²SCAN and HSE06 each relaxed its ends and its elastic band, unless a member's note says otherwise. The other hybrids are single points on HSE06's path, and the other functionals on r²SCAN's. Each member has its own lowest route, so the partner atoms can differ, as well as what the series changes. A route has a start and an end. Each is this route's own local minimum, with the reactants or the products side by side, and their lowest form can lie well under it. Against 10 measured activation energies of H₂'s reaction with dangling bonds and of the H's loss, with zero-point terms, HSE06 was 0.35 eV off on average (16% of their size). That missed our marks, but beat predicting no change between like cases. The others' mean misses were: HISS 0.36 eV (17%), r²SCAN 0.39 eV (18%). At the Si and Ge of a channel, its barriers counted from H₂ in the gas were on average 0.33 eV too low (21%), and its energies to free an H atom 0.48 eV too high (18%). Some of the measured barriers count from H₂ dissolved in the oxide, which could move that first error by 0.1 eV (6%) either way. Those are all in Si, SiGe, SiC or SiO₂, and no other material's, passivant's or step's energy was checked."}], "members": [{"member": "HF", "HSE06": -0.41, "HISS": -0.44, "r²SCAN": -0.51, "r²SCAN+rVV10": -0.5, "RPBE": -0.46}, {"member": "H₂", "HSE06": -0.04, "HISS": -0.03, "r²SCAN": -0.02, "r²SCAN+rVV10": -0.01, "RPBE": -0.06}, {"member": "H₂O", "note": "In HSE06 the program warned that an end may lie above its minimum, which would make the barrier from it too low.", "HSE06": -0.42, "HISS": -0.42, "r²SCAN": -0.45, "r²SCAN+rVV10": -0.42, "RPBE": -0.52}], "agreement": {"margin": 0.05, "all methods": {"on_each_member's_sign": {"agree": 2, "disagree": 0, "too_close_to_tell": 1}, "on_each_pair's_order": {"agree": 2, "disagree": 1}}, "HISS against HSE06": {"on_each_member's_sign": {"agree": 2, "disagree": 0, "too_close_to_tell": 1}, "on_each_pair's_order": {"agree": 2, "disagree": 0, "too_close_to_tell": 1}, "mean_difference": -0.00667, "mean_absolute_difference_as_percent_of_the_mean_size": 4.6, "mean_absolute_difference_in_changes_between_members_as_percent_of_their_mean_size": 10.5}, "r²SCAN against HSE06": {"on_each_member's_sign": {"agree": 2, "disagree": 0, "too_close_to_tell": 1}, "on_each_pair's_order": {"agree": 2, "disagree": 0, "too_close_to_tell": 1}, "mean_difference": -0.0367, "mean_absolute_difference_as_percent_of_the_mean_size": 17.2, "mean_absolute_difference_in_changes_between_members_as_percent_of_their_mean_size": 31.6}, "r²SCAN+rVV10 against HSE06": {"on_each_member's_sign": {"agree": 2, "disagree": 0, "too_close_to_tell": 1}, "on_each_pair's_order": {"agree": 2, "disagree": 0, "too_close_to_tell": 1}, "mean_difference": -0.02, "mean_absolute_difference_as_percent_of_the_mean_size": 13.8, "mean_absolute_difference_in_changes_between_members_as_percent_of_their_mean_size": 31.6}, "RPBE against HSE06": {"on_each_member's_sign": {"agree": 2, "disagree": 0, "too_close_to_tell": 1}, "on_each_pair's_order": {"agree": 2, "disagree": 0, "too_close_to_tell": 1}, "mean_difference": -0.0567, "mean_absolute_difference_as_percent_of_the_mean_size": 19.5, "mean_absolute_difference_in_changes_between_members_as_percent_of_their_mean_size": 21.1}}}, {"quantity": "the top's height over the separated reactants, with the site neutral, any molecule in the gas and any carrier at the band edge of Si, in eV", "methods_and_checks": [{"for": ["HF"], "about": "Plane-wave PAW DFT, with waves that fade out about a cutoff of 510 eV and end at 561, the one k-point (¼, ¼, ¼) and 0.01 eV of Gaussian smearing. A learned potential proposed each route, and r²SCAN and HSE06 each relaxed its ends and its elastic band, unless a member's note says otherwise. The other hybrids are single points on HSE06's path, and the other functionals on r²SCAN's. Each member has its own lowest route, so the partner atoms can differ, as well as what the series changes. A route has a start and an end. Each is this route's own local minimum, with the reactants or the products side by side, and their lowest form can lie well under it. A site alone was relaxed once from the clean stack's structure, with no search for lower forms. Against 10 measured activation energies of H₂'s reaction with dangling bonds and of the H's loss, with zero-point terms, HSE06 was 0.35 eV off on average (16% of their size). That missed our marks, but beat predicting no change between like cases. The others' mean misses were: HISS 0.36 eV (17%), r²SCAN 0.39 eV (18%). At the Si and Ge of a channel, its barriers counted from H₂ in the gas were on average 0.33 eV too low (21%), and its energies to free an H atom 0.48 eV too high (18%). Some of the measured barriers count from H₂ dissolved in the oxide, which could move that first error by 0.1 eV (6%) either way. Those are all in Si, SiGe, SiC or SiO₂, and no other material's, passivant's or step's energy was checked."}, {"for": ["H₂", "H₂O"], "about": "Plane-wave PAW DFT, with waves that fade out about a cutoff of 510 eV and end at 561, the one k-point (¼, ¼, ¼) and 0.01 eV of Gaussian smearing. A learned potential proposed each route, and r²SCAN and HSE06 each relaxed its ends and its elastic band, unless a member's note says otherwise. The other hybrids are single points on HSE06's path, and the other functionals on r²SCAN's. Each member has its own lowest route, so the partner atoms can differ, as well as what the series changes. A route has a start and an end. Each is this route's own local minimum, with the reactants or the products side by side, and their lowest form can lie well under it. Against 10 measured activation energies of H₂'s reaction with dangling bonds and of the H's loss, with zero-point terms, HSE06 was 0.35 eV off on average (16% of their size). That missed our marks, but beat predicting no change between like cases. The others' mean misses were: HISS 0.36 eV (17%), r²SCAN 0.39 eV (18%). At the Si and Ge of a channel, its barriers counted from H₂ in the gas were on average 0.33 eV too low (21%), and its energies to free an H atom 0.48 eV too high (18%). Some of the measured barriers count from H₂ dissolved in the oxide, which could move that first error by 0.1 eV (6%) either way. Those are all in Si, SiGe, SiC or SiO₂, and no other material's, passivant's or step's energy was checked."}], "members": [{"member": "HF", "HSE06": 1.37, "HISS": 1.45, "r²SCAN": 1.11, "r²SCAN+rVV10": 0.96, "RPBE": 1.45}, {"member": "H₂", "HSE06": 2.68, "HISS": 2.83, "r²SCAN": 2.6, "r²SCAN+rVV10": 2.49, "RPBE": 2.77}, {"member": "H₂O", "note": "In HSE06 the program warned that an end may lie above its minimum, which would make the barrier from it too low.", "HSE06": 1.39, "HISS": 1.47, "r²SCAN": 1.15, "r²SCAN+rVV10": 0.93, "RPBE": 1.72}], "agreement": {"margin": 0.05, "all methods": {"on_each_member's_sign": {"agree": 3, "disagree": 0}, "on_each_pair's_order": {"agree": 2, "disagree": 0, "too_close_to_tell": 1}}, "HISS against HSE06": {"on_each_member's_sign": {"agree": 3, "disagree": 0}, "on_each_pair's_order": {"agree": 2, "disagree": 0, "too_close_to_tell": 1}, "mean_difference": 0.103, "mean_absolute_difference_as_percent_of_the_mean_size": 5.7, "mean_absolute_difference_in_changes_between_members_as_percent_of_their_mean_size": 5.3}, "r²SCAN against HSE06": {"on_each_member's_sign": {"agree": 3, "disagree": 0}, "on_each_pair's_order": {"agree": 2, "disagree": 0, "too_close_to_tell": 1}, "mean_difference": -0.193, "mean_absolute_difference_as_percent_of_the_mean_size": 10.7, "mean_absolute_difference_in_changes_between_members_as_percent_of_their_mean_size": 13.7}, "r²SCAN+rVV10 against HSE06": {"on_each_member's_sign": {"agree": 3, "disagree": 0}, "on_each_pair's_order": {"agree": 2, "disagree": 0, "too_close_to_tell": 1}, "mean_difference": -0.353, "mean_absolute_difference_as_percent_of_the_mean_size": 19.5, "mean_absolute_difference_in_changes_between_members_as_percent_of_their_mean_size": 20.6}, "RPBE against HSE06": {"on_each_member's_sign": {"agree": 3, "disagree": 0}, "on_each_pair's_order": {"agree": 2, "disagree": 0, "too_close_to_tell": 1}, "mean_difference": 0.167, "mean_absolute_difference_as_percent_of_the_mean_size": 9.2, "mean_absolute_difference_in_changes_between_members_as_percent_of_their_mean_size": 19.1}}}]}